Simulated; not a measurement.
{"step": "WOF4* + Al* → WOF3* + AlF*", "face": "W(110)", "about": "Part of a network of reactions for the thermal atomic layer deposition of W on itself. The slab was cut from the crystal at rev-vdW-DF2's lattice (a = 3.172 Å), and is 6.7 Å thick, with its lowest 50% of atoms held. In rev-vdW-DF2's tests of this slab with Cl, CO and an adatom, a finer k-mesh than the energies' moved an energy of adsorption by up to 0.04 eV (2.1%), a wider cell (where the site was the same) by 0.010 eV (0.5%), and more held layers by 0.02 eV (0.8%), where the percentages are of those energies' mean size.", "method": "Plane-wave PAW DFT in our DFT code. rev-vdW-DF2 made the structures and vibrations, from starts that learned potentials proposed, and r²SCAN+rVV10, optB88-vdW and RPBE are single points on those structures. optB88-vdW is close kin to rev-vdW-DF2, so their agreement shows little, and RPBE has no dispersion, so it binds large fragments too weakly. A star marks what is adsorbed. Each fragment is alone in its cell on a clean face, where a film that grows is crowded and rough. Energies are electronic, with no zero-point energy unless they say so. The slab is W64, with its lowest 32 atoms held, in a cell of 1.14 nm² by 25 Å, with a dipole correction. Its k-mesh is 3×3 for structures and 3×3 for energies, which are extrapolated from a Gaussian smearing of 0.2 eV. Each energy had a search for lower electronic states. rev-vdW-DF2's also tested for a magnet, and the other methods have spin only where it found one. Wavenumbers are with the slab held still, so by the reduced mass the stretch of a bond to one of its atoms is too low, by up to about half where that atom is much the lighter. Reactants and products are each at their lowest found, and apart, from runs that aren't among those timed here. For a metal complex that any cycle doses, a whole silane, H2, O2, O3 and N2O, that is only among the forms in which it lands from the gas. Atoms count as bonded within 1.22 times the sum of their covalent radii plus 0.1 Å, and hollows of different stacking aren't told apart.", "search": "The learned potential PET-MAD began 18 scans and 40 guesses with the bonds half made, and refined the lowest, which it also tried at 24 other places. Another learned potential climbed from 32 copies of the lowest tops. DFT tried 1 of the lowest paths, and a lower one may exist. Moves between sites and conformers are taken to be faster than the step. One calculator jumped between all these structures, which is the likely cause of any warning on its trajectory's energy.", "known_errors": ["Against 15 barriers of small molecules on Ru, Rh, Ir and NiAl, derived from measurements (three are those of functionals that match molecular beams, one of them RPBE), the mean absolute error was 0.41 eV (46% of the mean size) in rev-vdW-DF2, 0.50 (55%) in r²SCAN+rVV10, 0.35 (39%) in optB88-vdW and 0.16 (18%) in RPBE. On average rev-vdW-DF2 put the 7 from the gas 0.56 eV (77%) too low, the 5 splittings on the surface 0.29 eV (31%) too low and the 3 recombinations 0.28 eV (22%) too high. In rev-vdW-DF2, 29 differences between them of over 0.2 eV (0.87 on average) were 58% off, and 86% had the right sign. So rev-vdW-DF2 missed our pass mark (0.2 eV and 25%, with differences under 50% off and 85% right in sign). RPBE met it. Trends between faces are barely tested. No measured case had a halogen, a precursor or a large ligand, or was on Mo or a silicide.", "In all 26 whole reactions that were checked against tabulated enthalpies (of metal halides, carbonyls and RuO₄), all four methods put the way from the gaseous precursor to the film too far uphill, by a mean 1.6 to 1.9 eV a molecule (47% to 57% of the mean size). Their spread doesn't show this error, and how it's shared among the steps is unknown.", "A random 162 steps were searched again on PET-MAD alone, about three times as hard and from another seed. In rev-vdW-DF2 its top was over 0.1 eV lower (about 14% of a typical barrier) in 24, and that much higher in 11. Only 10 of the lower ones were converged saddles that lead to the products, and those were at most 0.5 eV lower.", "As a test of the program alone, VASP made r²SCAN+rVV10 single points on the same structures for 1099 steps of smaller fragments without spin. Its barriers differed from our DFT code's by a mean 0.004 eV (0.6% of their mean size), and by at most 0.03."], "outcome": "On the lowest proposed path DFT couldn't converge this step's saddle, so the barrier is only an estimate, which may be too high or too low. The top is no stationary point: DFT relaxed it with its reacting coordinates held where PET-MAD's path was highest, and with springs on any other bond within the adsorbate that was about to part. ", "reaction_energy_eV": {"rev-vdW-DF2": -1.55, "r²SCAN+rVV10": -1.58, "optB88-vdW": -1.57, "RPBE": -1.84, "range": "0.29 eV, 18% of their mean size (0.03 eV without RPBE)", "signs": "agree"}, "in_rev-vdW-DF2": {"apart": {"WOF4*": "W to 4 W; F to 1 W (×3); O to 1 W", "Al*": "Al to 4 W", "AlF*": "Al to 4 W", "WOF3*": "W to 4 W; F to 1 W (×2); O to 1 W"}, "at_the_top": {"bonds_to_the_slab_Å": {"W1–W(s)": [2.53, 2.82, 2.96, 3.02], "F2–W(s)": [2.22], "F4–W(s)": [2.22, 2.24], "F5–W(s)": [2.18], "O6–W(s)": [2.17], "Al7–W(s)": [2.6, 2.81, 3.0, 3.23]}, "own_bonds_Å": {"W1–F2": 2.02, "W1–F3": 1.94, "W1–F4": 2.42, "W1–F5": 2.0, "W1–O6": 2.02, "W1–Al7": 2.95, "O6–Al7": 1.81}, "bader_charge_e": -1.23, "bader_charges_e": {"W1": 1.7, "F2": -0.68, "F3": -0.66, "F4": -0.71, "F5": -0.67, "O6": -1.33, "Al7": 1.12}, "work_function_eV": {"clean": 5.02, "with_it": 5.2}, "d_band_centre_of_the_bonded_atoms_when_clean_eV": 0.0, "largest_move_of_a_slab_atom_Å": 0.14, "wavenumbers_cm-1": "71i 41i 57 85 119 143 157 183 203 221 224 249 254 290 350 376 458 465 490 546 617", "structure_Å": "W1 0.00 0.00 2.10; F2 1.48 -1.37 2.30; F3 0.41 0.94 3.75; F4 2.10 1.16 1.80; F5 -1.24 -1.56 2.21; O6 -1.73 1.03 2.27; Al7 -1.10 2.73 2.21; W(s) -2.01 1.08 0.12; W(s) -1.17 -1.52 0.03; W(s) 0.74 1.24 0.02; W(s) 1.59 -1.47 0.09; W(s) 3.48 1.13 0.07; W(s) -2.92 3.72 0.03; W(s) -0.18 3.78 0.02"}}, "run_times": ["a search for a fragment's poses with the learned potential PET-MAD (70 atoms): 637 s on 16 vCPUs (AMD EPYC).", "a search for a step's saddles with the learned potential PET-MAD (71 atoms): 1,133 s on 16 vCPUs (AMD EPYC).", "rev-vdW-DF2 search for a saddle and its ends in our DFT code, with the learned potential PET-MAD choosing the steps (71 atoms): 2,817 s on 16 vCPUs (Intel Xeon).", "rev-vdW-DF2 relaxation of a slab in our DFT code (64 atoms): 78 s on 16 vCPUs (Intel Xeon).", "rev-vdW-DF2 single point on a slab in our DFT code, with a search for lower electronic states, 3 runs (64 to 71 atoms): 122 to 333 s each on 16 vCPUs (AMD EPYC, Intel Xeon).", "r²SCAN+rVV10 single point on a slab in our DFT code, with a search for lower electronic states, 2 runs (64 to 71 atoms): 151 to 271 s each on 16 vCPUs (AMD EPYC).", "optB88-vdW single point on a slab in our DFT code, with a search for lower electronic states, 2 runs (64 to 71 atoms): 45 to 57 s each on 16 vCPUs (AMD EPYC).", "RPBE single point on a slab in our DFT code, with a search for lower electronic states, 2 runs (64 to 71 atoms): 29 to 41 s each on 16 vCPUs (AMD EPYC).", "searches for saddles and their ends with a learned potential, and not DFT (71 atoms): 23 s on one shared H100.", "rev-vdW-DF2 force constants of an adsorbate by finite differences in our DFT code, 2 runs (71 atoms): 516 to 663 s each on 16 vCPUs (AMD EPYC)."]}